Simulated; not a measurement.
{"formula": "SrNb3Se6", "space_group": "P6_3/mcm", "property": "relaxed structure and formation energy", "method": {"name": "r²SCAN+rVV10", "program": "dft", "known_error": "On compounds with a large volume per atom in our tests, it missed measured formation enthalpies by 0.06 eV per atom and volumes by 1.7% on average. Its competing phases and elements may have used any of our builds. Put on one zero, their energies agreed within 0.13 meV per atom in nine of ten, but about one magnetic run in fifty ended in another state."}, "notes": ["A learned potential took the relaxation's first steps, and DFT finished it. No distortion of lower symmetry was looked for, except any that an order of spins or orbitals brings, so the crystal may be unstable against one.", "The hull is built from a list of measured and predicted phases of these elements, in the same method. Most of those were relaxed by a learned potential and then loosely by DFT, which in a few left the potential's cell as it was.", "In our tests the cohesive energies of 22 transition metals missed by 0.4 eV per atom on average, and a compound carries its elements' errors in proportion.", "The states at the Fermi level are averaged over about 0.1 eV.", "A label such as Nb1 counts that element's sites, in the structure's order.", "The formation energy is relative to fcc Sr (ferromagnetic in r²SCAN+rVV10, unlike the real metal; the moments lower that metal by about 8 meV per Sr atom), bcc Nb and trigonal Se.", "Our list of phases has no other structure of this formula, so none was compared."], "values": {"formation_energy_eV_per_atom": -1.319, "energy_above_hull_meV_per_atom": 0, "cohesive_energy_eV_per_atom": 5.17, "band_gap_eV": 0.0, "states_at_fermi_level_per_eV_per_atom": 0.42, "unenhanced_sommerfeld_coefficient_mJ_per_K2_per_mol_of_atoms": 1.0, "density_g_per_cm3": 5.64, "volume_Å3_per_atom": 24.75, "magnetic_order": "none", "dimensions_of_bonding": 3, "is_polar": false, "nearest_neighbours_Å": {"Nb–Se": 2.6, "Sr–Se": 3.04}, "neighbours": {"Sr": "6 Se at 3.04 Å", "Nb1": "6 Se at 2.63 Å and 6 Nb at 3.49 Å [NbSe₆ trigonal prism]", "Nb2": "6 Se at 2.60 Å and 6 Nb at 3.49 Å [NbSe₆ trigonal prism]", "Se": "3 Nb (2 at 2.60 and 1 at 2.63 Å) and 1 Sr at 3.04 Å"}, "shortest_distances_of_other_pairs_Å": {"Sr–Nb": 3.9}, "lowest_mixture_of_other_formulas": [{"formula": "Nb5Se8", "space_group": "P6_3/mmc", "share_of_atoms": 0.65, "formation_energy_eV_per_atom": -1.054, "structure_is_by_analogy": true}, {"formula": "SrSe", "space_group": "Fm-3m", "share_of_atoms": 0.2, "formation_energy_eV_per_atom": -2.388, "structure_is_from": "the Materials Project"}, {"formula": "NbSe2", "space_group": "P6_3/mmc", "share_of_atoms": 0.15, "formation_energy_eV_per_atom": -1.009, "structure_is_from": "the Materials Project"}], "energy_above_that_mixture_meV_per_atom": -5}, "structure": {"cell": {"a": 6.051, "c": 15.607}, "sites": [["Sr", "2b", 0, 0, 0], ["Nb", "2a", 0, 0, 0.25], ["Nb", "4c", "1/3", "2/3", 0.25], ["Se", "12k", 0.3383, 0, 0.1441]], "relaxed_in": "r²SCAN+rVV10", "before_relaxation": {"source": "a guess, made by putting other elements into another crystal's structure, and relaxing or resizing it with learned potentials", "space_group": "P6_3/mcm", "cell": {"a": 6.119, "c": 15.556}, "sites": [["Sr", "2b", 0, 0, 0], ["Nb", "2a", 0, 0, 0.25], ["Nb", "4c", "1/3", "2/3", 0.25], ["Se", "12k", 0.338, 0, 0.1442]]}}, "notes_on_the_results": {"notes": ["Through its 6 Se, Sr shares faces with 2 Nb, and corners with 12 Nb. Through its 6 Se, Nb1 shares faces with 2 Sr, and edges with 6 Nb. Through its 6 Se, Nb2 shares edges with 6 Nb, and corners with 6 Sr.", "The relaxed crystal is itself among the listed phases, one built by analogy with a form of PbNb₃S₆.", "No lower state came from starting with parallel or opposed spins."]}, "run_times": {"relaxation_and_ground_state": ["The learned potential PET-MAD, first guess at the structure, which DFT may not use (20 atoms): 15 s on 4 vCPUs (AMD EPYC).", "r²SCAN+rVV10 single point, 2 runs (20 atoms): 20 s (108 k-points, light settings) and 56 s (32 k-points, spin-polarised) on 4 vCPUs (Intel Xeon).", "r²SCAN+rVV10 single point, 10 runs: from 15 s (20 atoms, 108 k-points, spin-polarised, light settings) to 1.7 min (40 atoms, 54 k-points, spin-polarised, light settings) on 16 vCPUs (Intel Xeon), summing to 6.7 min.", "r²SCAN+rVV10 relaxation, 2 runs (20 atoms): 26 s (108 k-points, 5 steps) and 40 s (256 k-points, 4 steps) on 16 vCPUs (Intel Xeon).", "r²SCAN+rVV10 single point with band energies (20 atoms, 147 k-points, bands at 72 k-points): 44 s on 16 vCPUs (Intel Xeon).", "Together these used 2.4 vCPU-hours."]}}